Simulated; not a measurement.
{"formula": "FrRbTeF6", "space_group": "P3", "property": "electric field gradients and quadrupole couplings", "method": {"name": "r²SCAN", "program": "dft", "known_error": "In our tests on 74 crystals, 83 quadrupole couplings of various elements lay typically 10% from the measured ones, and within 25% four times in five, though small ones can be far off."}, "notes": ["The gradients are for atoms at rest. Vzz is the tensor's principal value of largest size. A coupling is the size of eQVzz/h, for the isotope's tabulated quadrupole moment Q (Stone, IAEA, INDC(NDS)-0833, 2021). A site's number counts its element's sites in the structure's order.", "Spin–orbit coupling is left out, which can move the gradients at and beside Te. In our tests it moved some heavy elements' by next to nothing, and Bi's in Bi₂Se₃ by over half.", "We haven't compared a gradient at Fr with measurement, so the known error doesn't cover it.", "The remaining notes are on the crystal's structure and ground state.", "Nearly all the compounds of Fr from which the hull is built are copies of like elements' compounds, so a missing competing phase is likelier than usual.", "The gap of a halide in r²SCAN is typically 25 to 35% too narrow, by our tests.", "With spin–orbit coupling a gap in r²SCAN is usually too narrow, so it needn't be nearer the real one than the gap without."], "structure": {"cell": {"a": 6.701, "c": 4.442}, "sites": [["Fr", "1a", 0, 0, 0], ["Rb", "1b", "1/3", "2/3", 0.3968], ["Te", "1c", "2/3", "1/3", 0.7672], ["F", "3d", 0.0223, 0.4686, 0.8937], ["F", "3d", 0.4113, 0.2364, 0.4774]], "relaxed_in": "r²SCAN", "starting_structure": "a guess, made by putting other elements into another crystal's structure, with its cell estimated from like compounds, by learned potentials and a fit to DFT's volumes"}, "values": {"sites": {"Fr": {"Vzz_1e21_V_per_m2": 17.0, "asymmetry": 0.0}, "Rb": {"Vzz_1e21_V_per_m2": -6.88, "asymmetry": 0.0, "Vzz_axis": "along c", "isotope": "87Rb", "quadrupole_coupling_size_MHz": 22.2, "highest_NQR_line_MHz": 11.1}, "Te": {"Vzz_1e21_V_per_m2": -21.8, "asymmetry": 0.0}, "F1": {"Vzz_1e21_V_per_m2": 7.08, "asymmetry": 0.3}, "F2": {"Vzz_1e21_V_per_m2": 14.5, "asymmetry": 0.09}}}, "ground_state": {"method": "r²SCAN", "program": "dft", "energy_above_hull_meV_per_atom": 3, "magnetic_order": "none"}, "run_times": {"this_property": ["r²SCAN single point with electric field gradients (9 atoms, 243 k-points): 14 s on 4 vCPUs (AMD EPYC)."]}}